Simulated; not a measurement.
{"formula": "GaAlAs2", "space_group": "R3m", "property": "point defect", "of": {"defect": "Mn on Ga's site"}, "method": {"name": "HSE06 supercell at one k-point, with the atoms held where r²SCAN left them after a search in PBEsol, and corrected for its size", "program": "VASP 6.6.1, with our DFT code for the band gap and the permittivities, and pydefect 0.10.1 for the correction", "known_error": "Twelve levels of V to Ni in five semiconductors, none an oxide or halide, lay 0.2 eV too near the valence band on average and up to 0.75."}, "notes": ["Charges from +4 to −4 were calculated, in a supercell of 48 atoms whose images lie 10.6 Å apart. There, at one mean-value k-point, away from Γ, VASP relaxed 44 defect structures with PBEsol, and then, with r²SCAN, the best at each charge that the defect held. A relaxation stops, often at its first step in the second functional, once it is predicted to gain under 4 meV more in the first or 8 meV in the second, and that gain is counted. One that runs out of steps may have up to 50 meV left. The size correction (after Kumagai and Oba) uses a static permittivity of 11.7 to 11.8 by axis.", "Where Mn has a partly filled d or f shell, its levels are less sure, since its structures and spins are r²SCAN's, and a hybrid too can misplace such a shell.", "Only the nearest neighbours are listed, so longer bonds may be left out.", "The remaining notes are on the crystal's structure and ground state.", "The gap in r²SCAN is typically 20 to 30% too narrow, by our tests."], "caution": "Some of these results are doubtful; see the notes after them.", "values": {"host_band_gap_eV": 1.72, "stable_charges": [0, -1], "transition_levels": [{"charges": "0/-1", "above_valence_band_eV": null, "below_conduction_band_eV": null}]}, "structure": {"cell": {"a": 4.012, "c": 19.652}, "sites": [["Ga", "3a", 0, 0, 0], ["Al", "3a", 0, 0, 0.4995], ["As", "3a", 0, 0, 0.125], ["As", "3a", 0, 0, 0.6247]], "relaxed_in": "r²SCAN", "starting_structure": "a calculated one from the Materials Project"}, "ground_state": {"method": "r²SCAN", "program": "our DFT code", "energy_above_hull_meV_per_atom": 3, "magnetic_order": "none"}, "notes_on_the_results": {"notes": ["VASP then ran HSE06 on two of the defect's structures and on the perfect cell, with the atoms held. Those are the states that were stable in r²SCAN or might become so, and the hybrid hasn't tested any other charge. The valence-band top is the perfect cell's highest level, moved by r²SCAN's step from its k-point to the true top, and the gap of 1.7 eV is HSE06's by our DFT code.", "A carrier is widely spread in the hybrid. In so small a cell its exchange with itself and the size correction then make its level too deep, so that isn't settled. In our tests such acceptors came out 0.15 to 0.35 eV deeper than measured.", "As the Fermi level rises through the gap, the defect's charge goes from 0 to −1. (0/−1) isn't settled, and came out 0.38 eV above the valence-band top and 1.33 eV below the conduction-band bottom. No positive state was found to be stable in the gap.", "Counting from the valence-band top, the study from r²SCAN's energies, in the same gap, has (0/−1) at 0.36 eV.", "At a charge of 0, with four unpaired electrons and 88% of the atoms' spin on one Mn, it has 4 As at 2.47 Å, where Ga had 4 As at 2.46 Å. At a charge of −1, with five unpaired electrons and 96% of the atoms' spin on one Mn, it has 4 As at 2.50 Å, where Ga had 4 As at 2.46 Å.", "At a charge of 0 a carrier has a wide orbital, which in so small a cell gains up to 0.12 eV too much by exchange with itself, so it may be bound that much less."]}, "run_times": {"this_property": ["Our DFT code, r²SCAN single point (4 atoms, 108 k-points): 4 s on 4 vCPUs (AMD EPYC).", "Our DFT code, HSE06 single point with band energies (4 atoms, 196 k-points, bands at 1 k-point): 27 s on 16 vCPUs (AMD EPYC).", "Our DFT code, r²SCAN single point with band energies (4 atoms, 196 k-points, bands at 4 k-points): 8 s on 4 vCPUs (AMD EPYC).", "Our DFT code, r²SCAN DFPT Γ-point phonons, permittivity and Born charges with their ground state (4 atoms, 256 k-points, 864-point k-mesh for the density and further k-points of its own for the field's response): 47 s on 4 vCPUs (AMD EPYC 9R45).", "pydefect, finite-size charge corrections, 46 runs: 2 to 3 s each on 4 vCPUs, summing to 1.7 min.", "Its runs, timed or not, include those on the perfect crystal, and the semilocal search for the defect's structures."]}}